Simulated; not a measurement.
{"formula": "NaAgF4", "space_group": "I4/mcm", "property": "phonon spectrum", "method": {"name": "harmonic phonons by finite displacements in r²SCAN", "program": "The DFT code for the forces and phonopy 4.13 for the interpolation, with our own scripts for the force constants and sums", "known_error": "In our tests of r²SCAN on insulators without moments, the highest optical frequency at Γ, without any longitudinal shift, was typically 1.3% from the measured one (91 crystals) and the entropy at 298 K 1.2% (62), with nine in ten within about 6 and 4%, but one soft polar mode was 30% too low."}, "notes": ["The force constants are from frozen waves at 4 distinct wavevectors, on a superlattice that is at least 10 Å across.", "The LO–TO splitting is from Born charges and ε∞ found by perturbation theory with r²SCAN.", "The optical frequencies at Γ are without the shift of the longitudinal modes.", "The sums over the modes are given whether or not the crystal survives to each temperature, and leave out anharmonicity and thermal expansion.", "An instability between the calculated wavevectors could be missed, as could a weak one to a uniform strain.", "The Debye temperature is that of a Debye spectrum with the same mean frequency, and can lie far from the usual one, which rests on the sound waves.", "The dispersion's lines are in the reciprocal axes of the conventional cell, and run from Γ up to the wave that doubles the primitive cell. A point with * is interpolated, which is least sure for the lowest branches, and can make a real mode imaginary. At ζ = 0 the longitudinal modes have their shift for that direction.", "Wavevectors q are in the reciprocal axes of the conventional cell.", "The remaining notes are on the crystal's structure and ground state.", "In our tests on oxides and fluorides of Cu or Ag that is beyond divalent, the gap in r²SCAN was typically 45 to 65% narrower than HSE06's, which may itself be too wide."], "values": {"has_imaginary_modes": false, "highest_frequency_cm-1": 625, "optical_frequencies_at_gamma_cm-1": [63, 92, 92, 118, 118, 129, 160, 160, 161, 172, 172, 185, 185, 186, 194, 220, 226, 238, 240, 246, 246, 264, 267, 274, 274, 485, 485, 519, 531, 569, 571, 571, 578], "highest_longitudinal_frequency_at_gamma_cm-1": 621, "frequencies_at_zone_boundary_cm-1": {"q = (0, 0, 1)": [57, 57, 61, 61, 79, 96, 112, 112, 124, 134, 134, 158, 183, 183, 193, 197, 210, 210, 233, 234, 251, 251, 251, 255, 256, 262, 267, 267, 464, 464, 515, 525, 579, 593, 593, 625], "q = (1/2, 1/2, 0)": [58, 74, 79, 81, 83, 98, 104, 112, 113, 134, 165, 175, 177, 180, 187, 190, 201, 212, 227, 239, 241, 246, 246, 252, 255, 262, 272, 274, 465, 490, 520, 526, 571, 574, 593, 600], "q = (1/2, 0, 1/2)": [64, 64, 78, 78, 97, 97, 103, 103, 139, 139, 161, 161, 166, 166, 185, 185, 202, 202, 228, 228, 243, 243, 251, 251, 263, 263, 281, 281, 477, 477, 521, 521, 574, 574, 603, 603]}, "dispersion_cm-1": {"(ζ, 0, 0)": {"ζ = 0": [0, 0, 0, 63, 92, 92, 118, 125, 129, 160, 161, 172, 172, 172, 185, 185, 186, 194, 220, 226, 238, 240, 247, 260, 264, 267, 274, 302, 485, 485, 519, 531, 569, 571, 578, 608], "ζ = 1/2*": [58, 68, 72, 91, 92, 98, 99, 101, 131, 148, 155, 160, 169, 176, 181, 193, 194, 195, 225, 234, 245, 247, 247, 255, 261, 262, 277, 286, 474, 477, 516, 522, 580, 589, 592, 598], "ζ = 1": [57, 57, 61, 61, 79, 96, 112, 112, 124, 134, 134, 158, 183, 183, 193, 197, 210, 210, 233, 234, 251, 251, 251, 255, 256, 262, 267, 267, 464, 464, 515, 525, 579, 593, 593, 625]}, "(ζ, ζ, 0)": {"ζ = 0": [0, 0, 0, 63, 92, 92, 118, 125, 129, 160, 161, 172, 172, 172, 185, 185, 186, 194, 220, 226, 238, 240, 247, 260, 264, 267, 274, 302, 485, 485, 519, 531, 569, 571, 578, 608], "ζ = 1/4*": [41, 43, 67, 80, 97, 101, 104, 105, 129, 153, 158, 163, 175, 177, 182, 183, 187, 210, 217, 233, 238, 247, 248, 258, 260, 264, 277, 288, 473, 488, 520, 528, 573, 573, 585, 605], "ζ = 1/2": [58, 74, 79, 81, 83, 98, 104, 112, 113, 134, 165, 175, 177, 180, 187, 190, 201, 212, 227, 239, 241, 246, 246, 252, 255, 262, 272, 274, 465, 490, 520, 526, 571, 574, 593, 600]}, "(0, 0, ζ)": {"ζ = 0": [0, 0, 0, 63, 92, 92, 118, 118, 129, 160, 160, 161, 172, 172, 185, 185, 194, 216, 226, 238, 240, 242, 247, 247, 264, 267, 274, 274, 485, 485, 519, 531, 569, 571, 571, 621], "ζ = 1/2*": [34, 34, 65, 73, 80, 80, 116, 116, 127, 144, 144, 160, 184, 184, 194, 194, 195, 207, 230, 232, 241, 249, 249, 252, 262, 265, 271, 271, 473, 473, 518, 528, 574, 584, 584, 622], "ζ = 1": [57, 57, 61, 61, 79, 96, 112, 112, 124, 134, 134, 158, 183, 183, 193, 197, 210, 210, 233, 234, 251, 251, 251, 255, 256, 262, 267, 267, 464, 464, 515, 525, 579, 593, 593, 625]}}, "density_of_states": {"bin_width_cm-1": 40, "percent_of_modes": [1, 9, 13, 8, 16, 11, 19, 1, 0, 0, 0, 4, 3, 4, 9, 2]}, "mean_frequency_cm-1": 257, "mean_frequency_by_element_cm-1": {"Na": 175, "Ag": 201, "F": 292}, "debye_temperature_of_the_mean_frequency_K": 493, "widest_gap_cm-1": 162, "branch_groups": [{"branches": 28, "range_cm-1": [0, 302], "kinetic_energy_percent": {"F": 61, "Na": 21, "Ag": 18}}, {"branches": 2, "range_cm-1": [464, 490], "kinetic_energy_percent": {"F": 100}}, {"branches": 2, "range_cm-1": [513, 531], "kinetic_energy_percent": {"F": 99}}, {"branches": 4, "range_cm-1": [569, 625], "kinetic_energy_percent": {"F": 73, "Ag": 27}}], "zero_point_energy_meV_per_atom": 47.8, "vibrational_free_energy_meV_per_atom": {"50 K": 47, "100 K": 45, "200 K": 30, "298 K": 7, "600 K": -105, "1000 K": -311}, "vibrational_entropy_J_per_K_mol_atoms": {"50 K": 2.5, "100 K": 8.3, "200 K": 18.9, "298 K": 26.9, "600 K": 42.9, "1000 K": 55.3}, "isochoric_heat_capacity_J_per_K_mol_atoms": {"50 K": 5.1, "100 K": 11.9, "200 K": 18.6, "298 K": 21.4, "600 K": 23.9, "1000 K": 24.5}, "isochoric_specific_heat_at_298_K_J_per_g_K": 0.619, "mean_on_site_force_constant_N_per_m": {"Na": 44, "Ag": 491, "F": 127}, "rms_displacement_along_one_axis_at_298_K_Å": {"Na": 0.126, "Ag": 0.098, "F": 0.132}, "rms_displacement_along_one_axis_at_0_K_Å": {"Na": 0.068, "Ag": 0.039, "F": 0.068}, "rms_displacement_by_axis_at_298_K_Å": {"Na": {"c": 0.123, "perpendicular to c": 0.127}, "Ag": {"c": 0.105, "perpendicular to c": 0.095}, "F": {"c": 0.137, "perpendicular to c": 0.129}}}, "structure": {"cell": {"a": 5.498, "c": 10.462}, "sites": [["Na", "4a", 0, 0, 0.25], ["Ag", "4d", 0, 0.5, 0], ["F", "16l", 0.1791, 0.6791, 0.1273]], "relaxed_in": "r²SCAN", "starting_structure": "a measured one from the Crystallography Open Database"}, "ground_state": {"method": "r²SCAN", "program": "dft", "energy_above_hull_meV_per_atom": 0, "magnetic_order": "none"}, "notes_on_the_results": {"notes": ["The zone's boundary is listed only where a wave doubles the cell. The softest mode there has 86% of its kinetic energy on F and 14% on Na. F moves furthest."]}, "run_times": {"this_property": ["r²SCAN single point, 9 runs (12 atoms, 128 k-points): 11 to 27 s each on 4 vCPUs (AMD EPYC), summing to 3.4 min.", "r²SCAN single point, 19 runs (24 atoms, 64 k-points): 12 to 19 s each on 16 vCPUs (AMD EPYC), summing to 4.7 min.", "r²SCAN DFPT permittivity and Born charges with their ground state (12 atoms, 5×5×5 k-mesh, further k-points of its own for the field's response): 10 s on 16 vCPUs (AMD EPYC).", "phonopy, phonon spectrum and thermal properties from given force constants (12 atoms): 4 s on 4 vCPUs (AMD EPYC).", "phonopy, phonon density of states from given force constants (12 atoms): 2 s on 4 vCPUs (AMD EPYC).", "phonopy, phonon dispersion from given force constants (12 atoms): 2 s on 4 vCPUs (AMD EPYC).", "Together these used 92 vCPU-minutes."]}}